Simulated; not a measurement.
{"formula": "Mg5Ag5Zn2", "space_group": "R-3m", "property": "relaxed structure and formation energy", "method": {"name": "r²SCAN", "program": "dft", "known_error": "On alloys and other crystals with few anions or none in our tests, it missed measured formation enthalpies by 0.05 eV per atom and volumes by 1.5% on average. Its competing phases and elements may have used any of our builds. Put on one zero, their energies agreed within 0.13 meV per atom in nine of ten, but about one magnetic run in fifty ended in another state."}, "notes": ["A learned potential took the relaxation's first steps, and DFT finished it. No distortion of lower symmetry was looked for, except any that an order of spins or orbitals brings, so the crystal may be unstable against one.", "The hull is built from a list of measured and predicted phases of these elements, in the same method. Most of those were relaxed by a learned potential and then loosely by DFT, which in a few left the potential's cell as it was.", "In our tests the cohesive energies of 22 transition metals missed by 0.4 eV per atom on average, and a compound carries its elements' errors in proportion.", "The states at the Fermi level are averaged over about 0.1 eV.", "A label such as Mg1 counts that element's sites, in the structure's order.", "The formation energy is relative to hcp Mg, fcc Ag and hcp Zn.", "Our list of phases has no other structure of this formula, so none was compared."], "values": {"formation_energy_eV_per_atom": -0.132, "energy_above_hull_meV_per_atom": 59, "cohesive_energy_eV_per_atom": 2.29, "band_gap_eV": 0.0, "states_at_fermi_level_per_eV_per_atom": 0.29, "unenhanced_sommerfeld_coefficient_mJ_per_K2_per_mol_of_atoms": 0.67, "density_g_per_cm3": 6.05, "volume_Å3_per_atom": 18.1, "magnetic_order": "none", "dimensions_of_bonding": 3, "is_polar": false, "nearest_neighbours_Å": {"Ag–Zn": 2.61, "Mg–Ag": 2.75}, "neighbours": {"Mg1": "6 Ag at 2.75 Å and 6 Mg at 3.35 Å", "Mg2": "7 Ag (3 at 2.80, 3 at 2.89 and 1 at 3.02 Å), 4 Mg (1 at 3.00 and 3 at 3.23 Å) and 3 Zn at 3.14 Å", "Mg3": "7 Ag (1 at 2.81, 3 at 2.94 and 3 at 3.22 Å), 3 Zn at 2.95 Å and 4 Mg (1 at 3.00 and 3 at 3.35 Å)", "Ag1": "2 Zn at 2.61 Å and 6 Mg at 2.80 Å", "Ag2": "3 Zn at 2.70 Å and 7 Mg (3 at 2.89, 1 at 3.02 and 3 at 3.22 Å)", "Ag3": "1 Zn at 2.61 Å, 7 Mg (3 at 2.75, 1 at 2.81 and 3 at 2.94 Å) and 3 Ag at 3.05 Å", "Zn": "5 Ag (2 at 2.61 and 3 at 2.70 Å) and 6 Mg (3 at 2.95 and 3 at 3.14 Å)"}, "lowest_mixture_of_other_formulas": [{"formula": "MgAg", "space_group": "Pm-3m", "share_of_atoms": 0.5, "formation_energy_eV_per_atom": -0.211, "structure_is_from": "the Materials Project"}, {"formula": "MgAgZn", "space_group": "Imma", "share_of_atoms": 0.5, "formation_energy_eV_per_atom": -0.17, "structure_is_by_analogy": true}], "energy_above_that_mixture_meV_per_atom": 59}, "structure": {"cell": {"a": 4.582, "c": 35.85}, "sites": [["Mg", "3a", 0, 0, 0], ["Mg", "6c", 0, 0, 0.1925], ["Mg", "6c", 0, 0, 0.2761], ["Ag", "3b", 0, 0, 0.5], ["Ag", "6c", 0, 0, 0.1083], ["Ag", "6c", 0, 0, 0.3545], ["Zn", "6c", 0, 0, 0.4272]], "relaxed_in": "r²SCAN", "before_relaxation": {"source": "a calculated one from the Alexandria database", "space_group": "R-3m", "cell": {"a": 4.632, "c": 36.047}, "sites": [["Mg", "3a", 0, 0, 0], ["Mg", "6c", 0, 0, 0.1923], ["Mg", "6c", 0, 0, 0.2761], ["Ag", "3b", 0, 0, 0.5], ["Ag", "6c", 0, 0, 0.1076], ["Ag", "6c", 0, 0, 0.3544], ["Zn", "6c", 0, 0, 0.4272]]}}, "notes_on_the_results": {"notes": ["No lower state came from starting with parallel spins."]}, "run_times": {"relaxation_and_ground_state": ["The learned potential PET-MAD, first guess at the structure, which DFT may not use (12 atoms): 12 s on 4 vCPUs (AMD EPYC).", "r²SCAN single point, 5 runs (12 atoms): from 6 s (49 k-points, spin-polarised) to 13 s (512 k-points) on 4 vCPUs (AMD EPYC), summing to 46 s.", "r²SCAN relaxation, 2 runs (12 atoms, 4 steps): 9 s (512 k-points) and 12 s (242 k-points) on 16 vCPUs (AMD EPYC).", "r²SCAN single point with band energies (12 atoms, 338 k-points, bands at 126 k-points): 9 s on 16 vCPUs (AMD EPYC).", "Together these used 12 vCPU-minutes."]}}